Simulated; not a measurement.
{"formula": "YCu", "space_group": "Pm-3m", "property": "plasma frequency and Fermi velocity", "method": {"name": "r²SCAN", "program": "The DFT code and BoltzTraP2 26.3.1", "known_error": "In our tests on 28 metals, its plasma frequencies missed the measured ones by 13% in the median and were mostly too high, most of all in the magnets Fe and FeSn, at 1.7 and 2.6 times the measured."}, "notes": ["BoltzTraP2 interpolated the bands from 182 irreducible k-points. The sums over the Fermi surface are at 300 K, without spin–orbit coupling. The plasma frequency is Drude's, unscreened. All electrons are taken to have one mean free path λ, which isn't calculated. Correlations that make electrons heavier are left out.", "The remaining notes are on the crystal's structure and ground state.", "A real form can lie above another if it is made at high pressure or temperature. DFT can also misrank two forms, as r²SCAN puts rutile above anatase, and hcp Co above bcc."], "caution": "The crystal's structure or ground state is in some doubt; see the notes after the results.", "values": {"plasma_frequency_eV": 5.36, "rms_fermi_velocity_1e5_m_per_s": 6.55, "resistivity_times_mean_free_path_1e-16_ohm_m2": 11.3}, "structure": {"cell": {"a": 3.463}, "sites": [["Y", "1a", 0, 0, 0], ["Cu", "1b", 0.5, 0.5, 0.5]], "relaxed_in": "r²SCAN", "starting_structure": "a calculated one from the Materials Project"}, "ground_state": {"method": "r²SCAN", "program": "dft", "energy_above_hull_meV_per_atom": 21, "magnetic_order": "none"}, "notes_on_the_results": {"notes": ["On their own k-mesh, these sums have 0.53 states per eV and atom at the Fermi level.", "The remaining notes are on the crystal's structure and ground state.", "The crystal lies 21 meV per atom above another structure of this formula, one from the Materials Project in space group Pnma."]}, "run_times": {"this_property": ["r²SCAN single point with band energies, 3 runs (2 atoms, 11×11×11 k-mesh): from 5 s (bands at 84 k-points) to 8 s (bands at 320 k-points) on 4 vCPUs (AMD EPYC), summing to 18 s.", "BoltzTraP2, band interpolation and Boltzmann transport, 2 runs (2 atoms, 2 bands): 5 s (84 irreducible k-points) and 6 s (182 irreducible k-points) on 4 vCPUs (AMD EPYC).", "Together these used 1.9 vCPU-minutes."]}}